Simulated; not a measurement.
{"formula": "LiTaF6", "space_group": "R-3", "property": "point defect", "of": {"defect": "S on F's site"}, "method": {"name": "r²SCAN supercell at one k-point, searched from several starting structures in PBEsol, relaxed in VASP, given its energies by single points in our DFT code, corrected for its size, and set against HSE06's band edges", "program": "VASP 6.6.1 for the supercells' structures, with our DFT code for their energies, our DFT code for the band edges and the permittivity, and pydefect 0.10.1 for the correction", "known_error": "Twenty-four acceptors' levels were 0.26 eV from measured ones on average, and mostly too deep; formation energies were 0.5 eV off for Schottky and Frenkel pairs, nearly all in halides, and a like calculation of neutral oxygen vacancies was 0.8 eV off. All those tests but the oxygen vacancies' had VASP's energies for the supercells, and not our DFT code's. The cells weren't relaxed again in our DFT code, which would usually change the energies only slightly. A capture's relaxation and emission peak are more sensitive to that."}, "notes": ["Charges from +3 to −1 were calculated, in a supercell of 64 atoms whose images lie 10.4 Å apart. There, at one mean-value k-point, away from Γ, VASP relaxed 17 defect structures with PBEsol, and then, with r²SCAN, the best at each charge that the defect held. A relaxation stops, often at its first step in the second functional, once it is predicted to gain under 4 meV more in the first or 8 meV in the second, and that gain is counted. One that runs out of steps may have up to 50 meV left. The size correction (after Kumagai and Oba) uses a static permittivity of 6.0 to 6.3 by axis.", "The remaining notes are on the crystal's structure and ground state.", "The gap of a halide in r²SCAN is typically 25 to 35% too narrow, by our tests.", "With spin–orbit coupling a gap in r²SCAN is usually too narrow, so it needn't be nearer the real one than the gap without."], "caution": "Some of these results are doubtful; see the notes after them.", "structure": {"cell": {"a": 5.205, "c": 13.618}, "sites": [["Li", "3a", 0, 0, 0], ["Ta", "3b", 0, 0, 0.5], ["F", "18f", 0.0088, 0.4023, 0.2475]], "relaxed_in": "r²SCAN", "starting_structure": "a calculated one from the Materials Project"}, "values": {"host_band_gap_eV": 8.61, "stable_charges": [3, 1, 0, -1], "further_charges_may_be_stable": true, "transition_levels": [{"charges": "+3/+1", "above_valence_band_eV": 3.43, "below_conduction_band_eV": 5.18}, {"charges": "+1/0", "above_valence_band_eV": 4.11, "below_conduction_band_eV": 4.5}, {"charges": "0/-1", "above_valence_band_eV": 5.63, "below_conduction_band_eV": 2.98}], "formation_energy_with_fermi_level_at_valence_band_top_eV": {"+3": null, "+2": -5.06, "+1": null, "0": 2.31, "-1": 7.94}, "formation_energy_with_fermi_level_in_mid_gap_eV": 2.31, "growth_for_these_energies": {"favours_the_defect": "most", "chemical_potentials_from_elements_at_0_K_eV": {"S": 0.0, "F": -3.56}, "in_equilibrium_with": ["elemental S", "solid LiF from the Materials Project", "solid TaS₃"]}, "unpaired_electrons": {"+3": null, "+1": null, "0": 1, "-1": 0}, "capture_of_a_carrier": {"charge_before": -1, "captures": "hole", "zero_phonon_line_eV": 5.63, "relaxation_energy_eV": null, "mean_phonon_energy_meV": null, "huang_rhys_factor": null, "classical_barrier_to_nonradiative_capture_eV": null, "emission_peak_if_radiative_eV": null, "emission_width_at_300_K_eV": null}}, "ground_state": {"method": "r²SCAN", "program": "our DFT code", "energy_above_hull_meV_per_atom": 0, "magnetic_order": "none"}, "notes_on_the_results": {"notes": ["Aligned by the mean electrostatic potential, HSE06's valence-band top lies 1.07 eV below r²SCAN's, and its conduction-band bottom 0.47 eV above r²SCAN's, whose gap is 7.08 eV with the supercell's settings. These values leave out spin–orbit coupling, which narrows the ground state's gap by 0.15 eV. Unless it is said below, a deep level stays put while those edges move, so its depth changes by that edge's shift.", "The formation energies and levels are from single points in our DFT code with r²SCAN, at the same k-point, on the structures that VASP relaxed: the perfect cell's and the defect's at charges of +3, +2, +1, 0 and −1. The elements' energies are our DFT code's too, as the chemical potentials are. The structures, the spins, the orbitals that decide which states count and the relaxation that follows a capture are VASP's. So are r²SCAN's own gap and band edges above, and the energy by which the perfect crystal traps a carrier, which therefore compares only roughly with the energies here.", "The level (+3/+1) takes more than one electron at once (negative U), and there the charge +2 lies 0.18 eV higher.", "At a charge of −1, it has 1 Ta at 2.21 Å and 1 Li at 2.40 Å, where F had 1 Ta at 1.91 Å and 1 Li at 2.01 Å, and lies 0.7 Å off the site. At a charge of 0, with one unpaired electron and 82% of the atoms' spin on one S, it has 1 Ta at 2.36 Å, 1 Li at 2.49 Å and 3 F at 2.74 to 2.85 Å, where F had 1 Ta at 1.91 Å, 1 Li at 2.01 Å and 1 F at 2.70 Å, and lies 0.7 Å off the site. At a charge of +1, it has 1 F at 1.79 Å, where F had 1 Ta at 1.91 Å and 1 Li at 2.01 Å (of which 1 Li is now 2.59 Å away and 1 Ta is now 2.54 Å away), and lies 0.9 Å off the site, and one F atom has moved 0.9 Å towards the defect's site. At a charge of +3, it has 2 F at 1.59 Å, where F had 1 Ta at 1.91 Å and 1 Li at 2.01 Å (of which 1 Li is now 2.97 Å away and 1 Ta is now 2.85 Å away), and lies 1.0 Å off the site, and one Li atom has moved 2.0 Å away from the defect's site.", "At a charge of −1 the defect can capture a hole from the valence-band top, which frees 5.63 eV. The energy that the atoms then give to phonons is too sensitive to the small forces that were left on the initial structure, so it isn't given, and nor is what follows from it. Any error in HSE06's gap passes into these energies. The hole is taken from its band's edge, though by this method it first traps itself in this crystal, by 2.19 eV, which would lower the zero-phonon line by as much.", "At a charge of +3 at least one starting structure didn't settle, or rearranged the whole cell, and is left out.", "F₂ is taken as no richer than at 1000 K and 1 bar, and all else is at 0 K. With the Fermi level near enough to the valence-band top, or less than 0.67 eV below the conduction-band bottom, its energy is below zero, so it would form until it had pushed the Fermi level back.", "The size correction reaches 2.7 eV, so the energy at a charge of +3 and +2 is less sure. No charge more positive than +3 was calculated, though it may reach one, so a level may be missing, and the formation energy too high. Only the nearest neighbours are listed, so longer bonds may be left out. HSE06 often makes so wide a gap too narrow, by a few tenths of an eV or, in the widest, by over 2 eV, so levels may lie further from one edge or both than is given, and one just inside the true gap may be missed. The edges' error also passes into the formation energies of charged states, and of those with a shallow or localised carrier.", "At one or more charges, the potentials at the distant atoms, on which the correction for the supercell's size is aligned, disagree among themselves. So that correction is unusually uncertain there, and the values that it's likeliest to spoil aren't given.", "With two or more holes, this defect may have a lower structure than the search found, since the atoms around it can then bond or move in more ways than were tried. So the values that this is likeliest to change aren't given, and the others are for the structures that were found."]}, "run_times": {"this_property": ["Our DFT code, r²SCAN single point (8 atoms, 98 k-points): 5 s on 4 vCPUs (AMD EPYC).", "Our DFT code, HSE06 single point with band energies (8 atoms, 4×4×4 k-mesh, bands at 1 k-point): 12 s on 16 vCPUs (AMD EPYC).", "Our DFT code, r²SCAN single point with band energies (8 atoms, 6×6×6 k-mesh, bands at 4 k-points): 6 s on 4 vCPUs (AMD EPYC).", "Our DFT code, r²SCAN DFPT Γ-point phonons, permittivity and Born charges with their ground state (8 atoms, 98 k-points, further k-points of its own for the field's response): 13 s on 16 vCPUs (AMD EPYC).", "pydefect, finite-size charge corrections, 19 runs: 2 to 3 s each on 4 vCPUs, summing to 47 s.", "Our DFT code, r²SCAN single point, 6 runs (64 atoms, 1 k-point): from 14 s (charged cell) to 31 s (spin-polarised) on 4 vCPUs (Intel Xeon), summing to 2.0 min.", "Its runs, timed or not, include those on the perfect crystal, and any on an element, but not those behind its hull of competing phases."]}}